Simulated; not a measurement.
{"formula": "ZrTiSnO6", "space_group": "P4_2nm", "property": "band gap under pressure", "method": {"name": "r²SCAN, from cells of slightly less and more volume with the shape and atoms relaxed, at 0 K", "program": "dft", "known_error": "In our tests of r²SCAN on nine mostly stiff crystals without moments, the gap's dE/d ln V was on average 1.0 eV from the measured one and its dE/dP 7 meV per GPa, though a soft crystal's error per GPa can be many times that."}, "notes": ["The slopes leave out spin–orbit coupling, which can change them.", "The remaining notes are on the crystal's structure and ground state.", "The gap in r²SCAN is typically 20 to 30% too narrow, by our tests."], "structure": {"cell": {"a": 4.747, "c": 9.418}, "sites": [["Zr", "2a", 0, 0, 0], ["Ti", "2a", 0, 0, 0.3313], ["Sn", "2a", 0, 0, 0.6669], ["O", "4c", 0.1888, 0.1888, 0.4948], ["O", "4c", 0.1922, 0.1922, 0.1763], ["O", "4c", 0.2048, 0.2048, 0.8312]], "relaxed_in": "r²SCAN", "starting_structure": "a calculated one from the Alexandria database"}, "values": {"gap_slope_with_pressure_meV_per_GPa": 14.4, "gap_slope_with_log_volume_eV": -3.06, "least_direct_gap_slope_with_log_volume_eV": -3.06, "hydrostatic_bulk_modulus_GPa": 213}, "ground_state": {"method": "r²SCAN", "program": "dft", "energy_above_hull_meV_per_atom": 62, "band_gap_eV": 2.51, "band_gap_with_spin_orbit_eV": 2.51, "magnetic_order": "none"}, "notes_on_the_results": {"notes": ["With 2% less and more volume (steps of 0.02 in ln V), and the shape and atoms relaxed, the pressure changes by +4.48 and −4.05 GPa, which is a bulk modulus of 213 GPa. Each 1% of volume changes a by 0.40% and c by 0.19%.", "The r²SCAN gap changes by +65 meV when squeezed and by −58 meV when stretched, so dE/d ln V is −3.06 eV and dE/dP is 14.4 meV per GPa.", "The gap stays direct, so the least direct gap has nearly the same slope."]}, "run_times": {"this_property": ["r²SCAN relaxation in a fixed cell, 5 runs (18 atoms, 192 k-points): from 6 s (1 step) to 21 s (5 steps) on 16 vCPUs (AMD EPYC), summing to 73 s.", "r²SCAN single point with band energies, 3 runs (18 atoms, 75 k-points, bands at 30 k-points): 16 to 17 s each on 4 vCPUs (AMD EPYC), summing to 50 s.", "Together these used 23 vCPU-minutes."]}}